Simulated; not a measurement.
{"formula": "Zn2Sn2As3N", "space_group": "C2", "property": "lattice thermal conductivity", "of": {"temperature_K": 300}, "method": {"name": "the phonons' Boltzmann equation with three-phonon, four-phonon and isotope scattering but none by electrons, and wave-like tunnelling between branches, on forces from r²SCAN", "program": "The DFT code, phono3py 4.13 and FourPhonon 1.3, with our own scripts for the force constants", "known_error": "In our test of r²SCAN near 300 K on 44 crystals that are bonded in three dimensions, it lay typically 13% above single crystals' measured values and 50% above polycrystals', and one in ten was off by a factor of 2. None of those was a metal or a magnet, or held hydrogen."}, "notes": ["The crystal is taken as perfectly ordered, and any mixing of its elements on one kind of site, as in a solid solution, would usually lower the conductivity, and greatly if their masses differ widely.", "The conductivity is a mean over directions, for the perfect lattice as it is at 0 K, whether or not that survives to this temperature.", "The force constants were fitted to the forces in 178 randomly displaced supercells, without the long-range forces of Born charges, which need a gap.", "In r²SCAN the crystal has no gap, or one of under 0.1 eV. Heat that electrons carry, which is most of a good metal's, is left out, and so is their scattering of phonons. In our test, InAs, InSb and black phosphorus, whose calculated gaps are under 0.1 eV, came within 13% of their measured conductivities. Cu, TiC and θ-TaN came within 15% of the lattice's part in published calculations that have that scattering, but W was 4 times as high. Al was about 2 to 3.5 times as high as published even without it. TiN, HfN, TaC and NbC, which were checked for their high values, were 4 to 9 times as high as published lattice parts.", "The strongest bonds set the cubic forces' share, which says little of a loosely held atom.", "The carriers' medians are weighted by the heat that each mode carries, and that of the free path needn't be the product of the other two. These medians follow whichever modes still carry the heat, so more scattering can raise them.", "Branches are counted from the lowest at each wavevector.", "The phonons' mesh has 1,430 wavevectors, and a listed mode's share of the heat is that of all its equivalent wavevectors together. The modes nearest Γ also stand for the longer waves that the mesh misses, so their shares, and those of the lowest frequencies, depend on the mesh.", "Tunnelling between branches is in the conductivity, and is left out of the shares of the heat and of the medians.", "The grains' walls are taken to scatter every phonon. The values by axis within one grain have the bulk crystal's tunnelling.", "An element's sites are numbered in the order in which the structure lists them.", "The heat capacity and the diffusivity too are the vibrations' alone.", "The supercells' electrons are smeared by 0.2 eV, which weakens any anomaly that comes from the Fermi surface.", "Wavevectors q are in the reciprocal axes of the conventional cell.", "The values leave out spin–orbit coupling."], "caution": "The crystal's structure or ground state is in some doubt; see the notes after the results.", "structure": {"cell": {"a": 12.356, "b": 5.621, "c": 5.576, "beta": 116.45}, "sites": [["Zn", "4c", 0.1066, 0, 0.8103], ["Sn", "4c", 0.1169, 0.4271, 0.3949], ["As", "2a", 0, 0.7284, 0], ["As", "4c", 0.2488, 0.7098, 0.7829], ["N", "2b", 0, 0.2142, 0.5]], "relaxed_in": "r²SCAN", "starting_structure": "a calculated one from the Open Quantum Materials Database"}, "values": {"conductivity_W_per_m_K": 9.7, "conductivity_by_axis_W_per_m_K": {"a": 10, "b": 9.4, "c": 9.5}, "isotopically_pure_conductivity_W_per_m_K": 9.9, "conductivity_in_100_nm_grains_W_per_m_K": 4.5, "conductivity_by_axis_within_one_100_nm_grain_W_per_m_K": {"a": 4.3, "b": 4.7, "c": 4.5}, "frequency_below_which_heat_is_carried_in_100_nm_grains_cm-1": {"50%": 57, "90%": 121}, "percent_of_heat_by_the_lowest_three_branches_in_100_nm_grains": 62, "lattice_thermal_diffusivity_mm2_per_s": 5.6, "isochoric_heat_capacity_MJ_per_m3_K": 1.74, "heat_carriers": {"median_free_path_nm": 140, "median_speed_km_per_s": 2.3, "median_lifetime_ps": 49, "percent_of_heat_capacity_that_carries_half_the_heat": 0.72}, "frequency_below_which_heat_is_carried_cm-1": {"50%": 41, "90%": 93}, "percent_of_heat_by_frequency_cm-1": {"0 to 20": 13, "20 to 40": 35, "40 to 60": 27, "60 to 80": 9, "80 to 100": 8, "100 to 120": 3, "over 120": 5}, "percent_of_heat_by_branch": {"1": 30, "2": 24, "3": 27, "4": 2, "5": 3, "6": 4, "7 to 24": 11}, "modes_that_carry_the_most_heat": [{"branch": 3, "at": "q = (0, 0, 1/13)", "equivalent_wavevectors": 2, "frequency_cm-1": 24, "speed_km_per_s": 4.6, "lifetime_ps": 240, "percent_of_heat": 3.0}, {"branch": 3, "at": "q = (1/5, 0, 0)", "equivalent_wavevectors": 2, "frequency_cm-1": 27, "speed_km_per_s": 4.3, "lifetime_ps": 230, "percent_of_heat": 2.8}, {"branch": 3, "at": "q = (0, 1/11, 0)", "equivalent_wavevectors": 2, "frequency_cm-1": 23, "speed_km_per_s": 4.3, "lifetime_ps": 200, "percent_of_heat": 2.5}, {"branch": 3, "at": "q = (1/5, 1/11, 0)", "equivalent_wavevectors": 4, "frequency_cm-1": 39, "speed_km_per_s": 4.6, "lifetime_ps": 97, "percent_of_heat": 2.2}, {"branch": 1, "at": "q = (0, 0, 1/13)", "equivalent_wavevectors": 2, "frequency_cm-1": 13, "speed_km_per_s": 3.0, "lifetime_ps": 400, "percent_of_heat": 2.1}, {"branch": 3, "at": "q = (1/5, 0, −1/13)", "equivalent_wavevectors": 2, "frequency_cm-1": 29, "speed_km_per_s": 4.7, "lifetime_ps": 150, "percent_of_heat": 2.1}, {"branch": 3, "at": "q = (0, 1/11, 1/13)", "equivalent_wavevectors": 4, "frequency_cm-1": 36, "speed_km_per_s": 4.7, "lifetime_ps": 59, "percent_of_heat": 1.4}, {"branch": 1, "at": "q = (0, 1/11, 1/13)", "equivalent_wavevectors": 4, "frequency_cm-1": 16, "speed_km_per_s": 2.2, "lifetime_ps": 260, "percent_of_heat": 1.3}], "heat_capacity_weighted_anharmonic_linewidth_percent_of_frequency": 0.8, "cubic_forces_at_classical_thermal_displacements_percent_of_harmonic": 18, "four_phonon_percent_of_heat_carrying_phonons_scattering": 7, "tunnelling_percent_of_conductivity": 1}, "ground_state": {"method": "r²SCAN", "program": "dft", "energy_above_hull_meV_per_atom": 92, "magnetic_order": "none"}, "notes_on_the_results": {"notes": ["The conductivity would be 7% higher without four-phonon scattering, and unchanged in the relaxation-time approximation.", "Our own correction for the longest sound waves, which phono3py's mesh samples poorly, gives 13% of the conductivity.", "By the fitted force constants, the lowest optical mode at Γ is 74 cm⁻¹, with 37% of its kinetic energy on Sn, 34% on Zn and 29% on As (15% on As2 and 14% on As1); and the lowest mode of the waves that double the cell, at q = (1/2, 1/2, 1/2), is 53 cm⁻¹, with 47% of its kinetic energy on Sn, 41% on As (36% on As2) and 12% on Zn.", "A separate calculation of its harmonic spectrum, by frozen waves, found no imaginary mode at its own wavevectors.", "The remaining notes are on the crystal's structure and ground state.", "The ground state's bands, in r²SCAN, touch or overlap only slightly, and that functional can close a real gap."]}, "run_times": {"this_property": ["Drawing of randomly displaced supercells: 1 s on 4 vCPUs (AMD EPYC).", "r²SCAN single point, 182 runs: from 13 s (24 atoms, 32 k-points) to 68 s (40 atoms, 4×4×4 k-mesh) on 16 vCPUs (AMD EPYC), summing to 77 min.", "phono3py and FourPhonon, phonon Boltzmann transport with three-phonon scattering and randomly sampled four-phonon processes, after a fit of force constants to given forces (8 atoms, 1,430 three-phonon q-points): 5.3 min on 16 vCPUs (Intel Xeon).", "Together these used 22 vCPU-hours."]}}